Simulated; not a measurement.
{"material": "amorphous SiO₂/largely crystalline HfO₂ with an oxide layer of 50% Ag and 50% Lu, at 10.9×10¹⁴ cations/cm²", "family": "thinner and thicker dipole layers between amorphous silica and largely crystalline hafnia", "design": {"dopant": "Lu", "codopant": "Ag", "share": 50, "cations": 12}, "added_cations_1e14_per_cm2": {"Ag": 5.44, "Lu": 5.44}, "method": "Learned potentials made this structure. NEP89 quenched the two films, and PET-MAD relaxed them, and then, with every mass set to 25 u, melted the middle of the stack at 5000 K, held it at 3200 K for 4.5 ps, cooled it to 1400 K in 9 ps and then to 100 K, and relaxed it. r²SCAN at 500 eV (PAW, Γ point, dipole correction) then relaxed it for up to 12 steps, towards 0.12 eV/Å. Atoms tagged 0 stayed where the potentials put them, and those tagged 2 moved as one body. The undoped stacks' and crystalline oxides' values were calculated beforehand in the DFT code, with the same PAW files. A threshold shift is the vacuum step of a blank, which is the same stack with a layer of HfO₂, less this stack's. The blank's layer has as many cations as this one. What HSE06 adds to the blank is taken from a blank with eight. No cell was tested for whether bonds still join the silica to the hafnia.", "check_against_measurements": "At this dose the method failed its check. With La, Al and Y, mean shifts from the blank were 0.37 V off, where predicting no shift gives 0.29, though the three came out in the measured order. From the stack with no layer, which wasn't the check's zero, they were 0.20 V off. The measured values were interpolated or scaled from other doses, and the other elements and quantities are unchecked at this one. No measured shift was compared for Ag. No measured shift was compared for Lu.", "limits": "There is no silicon channel, gate metal or fixed charge, and the layer was put at the interface by hand. The potentials have no explicit long-range electrostatics. PET-MAD's energies favour large dipoles more than r²SCAN's do, so it probably exaggerates differences between layers. The slab's free faces can set its gap. The melt's height is fixed by an assumed volume for each oxide, which the added thickness mostly repeats.", "note": "This is one small glass. Its step scatters from glass to glass by 0.6 to 1.2 V, depending on the layer, so only the mean of many is a prediction. A state's shares are as the DFT code divides it among the atoms, and another division would give other shares.", "zero_of_the_shifts": "The blank only adds HfO₂ to HfO₂, which should shift nothing, yet its vacuum step lies 0.41 ± 0.05 V from that of the stack with no layer, for an unknown cause. So the zero of these shifts is unsure by about that much, and those from the blank were mostly more negative than the measured ones.", "threshold_shift_of_all_cells_V": {"mean": -1.001, "standard_error": 0.092, "cells": 122, "mean_from_the_stack_with_no_layer": -0.573}, "r2SCAN": {"vacuum_step_hafnia_less_silica_eV": -0.55, "slab_gap_eV": 2.606, "highest_filled_state_shares": {"O": 0.38, "Si": 0.01, "Hf": 0.01, "Lu": 0.02, "Ag": 0.58}, "lowest_empty_state_shares": {"O": 0.44, "Si": 0.03, "Hf": 0.02, "Lu": 0.06, "Ag": 0.45}, "threshold_shift_V": -0.707, "largest_force_left_eV_per_angstrom": 0.112, "dopants": {"Ag": {"effective_coordination_number": 2.67, "oxygen_bond_angstrom": 2.176, "share_of_its_oxygens_on_Si": 0.38, "share_of_its_oxygens_on_Hf": 0.38}, "Lu": {"effective_coordination_number": 5.08, "oxygen_bond_angstrom": 2.185, "share_of_its_oxygens_on_Si": 0.26, "share_of_its_oxygens_on_Hf": 0.61}}, "Si_O_Si_bridges": 45, "oxygens_on_one_Si": 6, "O_O_bonds": 0}, "HSE06_on_that_structure": {"vacuum_step_hafnia_less_silica_eV": -0.603, "slab_gap_eV": 3.673}, "structure_from_the_learned_potentials": {"cell_angstrom": [10.5, 10.5, 30.0], "elements": "O Si Si O O Si Si O O Si O O Si O O O O O Si O O O O O O O O O Si O O Si O O O Si Si O O O Si O O O Si O O Si O O Si Si Si O Si O O O O Si O O Si Si Si O Si Si O O O O Hf Hf O Hf Hf O O O Hf Hf O O O O O O O O O O Hf O O O Hf Hf Hf O O O O O O Hf O Hf O O O O O O O O O Hf Hf Hf O O O Hf O O O Hf O O Hf Hf Hf O O Hf O O Hf O O Hf O Hf O O O Lu Lu O Lu O Lu O O O O Ag Ag Ag Ag O O Ag Ag Lu Lu O", "tags": "100010111110100100110000101010101110111100001000010111000110101000100110121112112212122212122221121221112221121211222221211111121211212222111122111111111111111111111111", "positions_angstrom": [[0.945, 8.519, 10.051], [2.773, 7.508, 6.149], [5.548, 6.995, 6.953], [3.584, 1.217, 7.894], [10.14, 0.184, 9.92], [3.217, 6.475, 8.659], [10.164, 4.326, 10.394], [2.902, 4.973, 12.732], [4.43, 0.777, 10.476], [4.735, 1.251, 11.985], [8.209, 2.574, 9.117], [2.497, 7.604, 7.748], [0.537, 1.411, 10.534], [8.548, 8.969, 5.991], [0.393, 4.509, 6.727], [1.245, 7.085, 12.269], [6.854, 7.806, 7.465], [10.115, 5.268, 9.09], [3.411, 1.495, 9.436], [3.814, 0.515, 13.122], [9.142, 8.653, 8.561], [6.147, 5.694, 6.191], [2.276, 0.732, 5.761], [8.913, 0.657, 7.528], [0.133, 2.859, 9.917], [10.33, 0.14, 5.383], [2.921, 8.902, 12.008], [8.212, 4.478, 7.434], [2.019, 7.9, 11.09], [4.796, 1.503, 5.611], [8.614, 4.386, 10.945], [2.027, 4.667, 6.681], [2.926, 6.891, 10.197], [8.318, 9.887, 12.523], [3.698, 3.065, 9.586], [0.05, 9.358, 8.981], [5.094, 3.853, 9.596], [1.978, 1.045, 9.912], [6.211, 0.768, 12.303], [3.949, 8.806, 14.654], [6.69, 4.342, 6.892], [7.545, 0.778, 5.267], [4.416, 7.71, 5.996], [2.776, 3.269, 6.271], [7.636, 0.435, 11.537], [5.593, 3.934, 8.034], [2.401, 5.958, 5.713], [9.656, 5.201, 7.543], [9.346, 6.672, 6.932], [8.328, 1.925, 11.657], [8.824, 0.057, 5.996], [4.366, 4.481, 12.239], [1.38, 5.546, 12.764], [0.595, 4.719, 11.625], [1.202, 10.078, 6.089], [2.55, 5.073, 8.169], [4.798, 6.534, 8.313], [0.799, 5.412, 14.254], [4.712, 4.998, 10.707], [6.364, 1.635, 6.024], [6.209, 3.083, 10.527], [6.475, 1.238, 7.607], [7.82, 3.041, 10.61], [3.366, 1.736, 6.378], [7.773, 1.135, 8.59], [0.888, 9.844, 7.679], [3.103, 9.53, 13.53], [8.456, 7.984, 7.256], [6.737, 3.186, 5.779], [5.512, 4.957, 13.232], [7.4, 0.22, 9.917], [1.851, 8.677, 5.495], [4.497, 3.028, 20.572], [4.524, 2.087, 24.307], [9.829, 8.41, 16.506], [7.964, 3.05, 20.627], [0.906, 8.241, 20.655], [2.773, 0.938, 24.731], [2.822, 1.924, 20.86], [6.173, 7.538, 16.435], [2.771, 10.004, 23.204], [6.276, 10.003, 23.202], [8.177, 9.608, 19.092], [4.524, 3.34, 22.725], [4.59, 6.915, 18.968], [6.276, 8.63, 24.672], [9.774, 8.629, 24.683], [8.035, 8.592, 22.72], [4.539, 4.42, 19.073], [2.771, 6.191, 24.732], [6.298, 9.717, 21.001], [4.524, 0.615, 22.916], [9.771, 4.749, 23.208], [8.023, 5.868, 22.912], [6.275, 0.938, 24.73], [2.761, 9.7, 21.005], [9.818, 0.508, 19.31], [4.523, 7.337, 24.304], [2.803, 5.736, 19.201], [1.015, 8.591, 22.72], [8.026, 3.342, 22.723], [7.791, 4.24, 18.913], [1.156, 1.533, 19.12], [9.685, 7.156, 20.818], [1.023, 0.618, 22.915], [2.77, 4.75, 23.21], [4.522, 5.865, 22.917], [1.112, 3.072, 20.554], [6.308, 4.5, 21.058], [6.275, 3.379, 24.678], [2.712, 9.865, 17.342], [8.026, 0.618, 22.912], [7.897, 1.685, 18.963], [9.775, 9.724, 21.096], [1.022, 3.34, 22.728], [2.769, 8.63, 24.672], [6.273, 6.19, 24.73], [8.026, 2.085, 24.305], [6.273, 4.751, 23.207], [6.208, 5.712, 19.41], [4.524, 8.59, 22.72], [1.866, 2.857, 15.337], [0.934, 6.939, 19.012], [6.216, 0.399, 19.266], [6.282, 7.146, 20.869], [9.757, 4.438, 17.071], [4.499, 1.54, 19.002], [8.025, 7.337, 24.303], [0.824, 9.511, 19.063], [9.769, 3.377, 24.682], [8.574, 2.826, 17.312], [2.821, 0.365, 19.325], [1.02, 7.338, 24.304], [2.757, 4.481, 21.025], [9.77, 6.186, 24.732], [9.774, 9.999, 23.205], [9.773, 0.934, 24.733], [1.021, 5.866, 22.916], [4.514, 8.243, 20.62], [9.751, 1.96, 20.707], [6.246, 1.941, 20.811], [8.042, 8.287, 20.642], [2.773, 3.38, 24.683], [1.022, 2.084, 24.31], [1.266, 4.299, 18.898], [7.6, 2.41, 15.711], [9.76, 4.424, 20.971], [1.233, 4.577, 16.333], [9.722, 5.592, 19.175], [4.17, 2.782, 12.349], [4.674, 9.0, 16.767], [4.573, 9.515, 19.082], [1.286, 8.231, 17.328], [2.748, 7.174, 20.718], [9.761, 1.258, 17.351], [2.4, 6.229, 17.129], [1.714, 10.193, 14.094], [5.708, 6.372, 14.814], [10.268, 9.832, 13.296], [10.262, 7.147, 14.939], [7.96, 0.724, 14.424], [6.36, 10.179, 17.282], [7.873, 6.949, 18.846], [1.368, 1.028, 16.55], [6.597, 3.689, 14.491], [2.091, 1.847, 13.591], [7.831, 8.504, 17.242], [0.672, 1.552, 12.12]]}, "structure_after_r2SCAN": {"cell_angstrom": [10.5, 10.5, 30.0], "elements": "O Si Si O O Si Si O O Si O O Si O O O O O Si O O O O O O O O O Si O O Si O O O Si Si O O O Si O O O Si O O Si O O Si Si Si O Si O O O O Si O O Si Si Si O Si Si O O O O Hf Hf O Hf Hf O O O Hf Hf O O O O O O O O O O Hf O O O Hf Hf Hf O O O O O O Hf O Hf O O O O O O O O O Hf Hf Hf O O O Hf O O O Hf O O Hf Hf Hf O O Hf O O Hf O O Hf O Hf O O O Lu Lu O Lu O Lu O O O O Ag Ag Ag Ag O O Ag Ag Lu Lu O", "tags": "100010111110100100110000101010101110111100001000010111000110101000100110121112112212122212122221121221112221121211222221211111121211212222111122111111111111111111111111", "positions_angstrom": [[0.904, 8.462, 10.019], [2.773, 7.508, 6.149], [5.548, 6.995, 6.953], [3.584, 1.217, 7.894], [10.153, 0.175, 9.896], [3.217, 6.475, 8.659], [10.268, 4.247, 10.317], [3.013, 5.01, 12.737], [4.51, 0.728, 10.438], [4.763, 1.202, 11.958], [8.216, 2.568, 9.125], [2.497, 7.604, 7.748], [0.555, 1.394, 10.492], [8.548, 8.969, 5.991], [0.393, 4.509, 6.727], [1.25, 7.022, 12.239], [6.854, 7.806, 7.465], [10.115, 5.268, 9.09], [3.444, 1.441, 9.448], [3.847, 0.429, 13.063], [9.142, 8.653, 8.561], [6.147, 5.694, 6.191], [2.276, 0.732, 5.761], [8.913, 0.657, 7.528], [0.201, 2.798, 9.75], [10.33, 0.14, 5.383], [2.896, 8.9, 11.876], [8.212, 4.478, 7.434], [1.981, 7.859, 11.05], [4.796, 1.503, 5.611], [8.775, 4.291, 10.998], [2.027, 4.667, 6.681], [2.909, 6.864, 10.184], [8.251, 9.735, 12.428], [3.733, 3.006, 9.584], [0.05, 9.358, 8.981], [5.114, 3.822, 9.581], [2.037, 0.974, 9.992], [6.239, 0.771, 12.317], [3.872, 8.614, 14.476], [6.69, 4.342, 6.892], [7.545, 0.778, 5.267], [4.416, 7.71, 5.996], [2.776, 3.269, 6.271], [7.645, 0.383, 11.529], [5.593, 3.934, 8.034], [2.401, 5.958, 5.713], [9.656, 5.201, 7.543], [9.346, 6.672, 6.932], [8.347, 1.86, 11.653], [8.824, 0.057, 5.996], [4.393, 4.44, 12.134], [1.455, 5.46, 12.634], [0.877, 4.642, 11.381], [1.202, 10.078, 6.089], [2.55, 5.073, 8.169], [4.798, 6.534, 8.313], [0.727, 5.143, 14.015], [4.642, 4.994, 10.6], [6.364, 1.635, 6.024], [6.264, 3.149, 10.543], [6.475, 1.238, 7.607], [7.876, 3.014, 10.642], [3.366, 1.736, 6.378], [7.773, 1.135, 8.59], [0.888, 9.844, 7.679], [3.078, 9.459, 13.409], [8.456, 7.984, 7.256], [6.737, 3.186, 5.779], [5.674, 4.869, 12.945], [7.396, 0.212, 9.898], [1.851, 8.677, 5.495], [4.546, 3.012, 20.057], [4.558, 2.037, 23.792], [9.866, 8.396, 15.932], [8.001, 3.017, 20.129], [0.934, 8.207, 20.138], [2.807, 0.888, 24.216], [2.884, 1.897, 20.357], [6.315, 7.276, 16.172], [2.805, 9.954, 22.689], [6.31, 9.952, 22.687], [8.173, 9.584, 18.601], [4.558, 3.289, 22.21], [4.625, 6.96, 18.4], [6.31, 8.58, 24.157], [9.808, 8.579, 24.168], [8.069, 8.541, 22.206], [4.588, 4.434, 18.568], [2.806, 6.141, 24.218], [6.354, 9.68, 20.518], [4.558, 0.565, 22.402], [9.805, 4.699, 22.693], [8.057, 5.817, 22.398], [6.309, 0.888, 24.215], [2.782, 9.661, 20.477], [9.849, 0.461, 18.813], [4.557, 7.287, 23.789], [2.859, 5.725, 18.716], [1.05, 8.541, 22.206], [8.06, 3.291, 22.209], [7.806, 4.206, 18.409], [1.201, 1.462, 18.647], [9.734, 7.115, 20.34], [1.057, 0.568, 22.4], [2.804, 4.7, 22.696], [4.556, 5.814, 22.403], [1.16, 3.015, 20.053], [6.342, 4.466, 20.53], [6.309, 3.329, 24.164], [2.779, 9.736, 16.97], [8.06, 0.568, 22.397], [7.93, 1.648, 18.484], [9.798, 9.68, 20.59], [1.056, 3.29, 22.213], [2.803, 8.58, 24.157], [6.307, 6.139, 24.216], [8.06, 2.035, 23.791], [6.307, 4.701, 22.692], [6.262, 5.691, 18.864], [4.559, 8.54, 22.206], [2.062, 2.768, 15.173], [0.975, 6.879, 18.512], [6.275, 0.373, 18.798], [6.31, 7.104, 20.334], [9.78, 4.4, 16.617], [4.56, 1.533, 18.489], [8.059, 7.287, 23.788], [0.75, 9.422, 18.524], [9.803, 3.327, 24.167], [8.593, 2.787, 16.842], [2.902, 0.345, 18.822], [1.054, 7.288, 23.79], [2.799, 4.444, 20.513], [9.804, 6.135, 24.218], [9.808, 9.949, 22.691], [9.807, 0.884, 24.218], [1.055, 5.816, 22.402], [4.558, 8.212, 20.14], [9.788, 1.924, 20.2], [6.279, 1.891, 20.315], [8.092, 8.244, 20.152], [2.807, 3.33, 24.168], [1.057, 2.034, 23.795], [1.351, 4.242, 18.383], [7.537, 2.227, 15.372], [9.797, 4.375, 20.459], [1.336, 4.469, 16.07], [9.758, 5.548, 18.691], [4.151, 2.735, 12.275], [4.689, 8.628, 16.545], [4.667, 9.519, 18.643], [1.304, 8.172, 16.798], [2.802, 7.141, 20.212], [9.769, 1.205, 16.868], [2.501, 6.226, 16.652], [1.691, 10.137, 13.935], [5.959, 6.209, 14.506], [10.095, 9.759, 13.454], [9.996, 6.757, 14.663], [7.33, 0.059, 14.628], [6.364, 10.02, 16.716], [7.976, 6.909, 18.389], [1.318, 0.826, 16.114], [6.651, 3.526, 14.156], [2.122, 1.794, 13.425], [7.929, 8.435, 16.782], [0.58, 1.611, 12.064]]}, "run_times": ["melt and quench of 2 cells with the learned potential PET-MAD, 64 runs (168 atoms): 2,308 to 5,326 s each on 4 vCPUs (AMD EPYC, Intel Xeon).", "r²SCAN relaxation, 125 runs (168 atoms): 147 to 1,434 s each on 16 vCPUs (AMD EPYC, Intel Xeon).", "HSE06 single point, 4 runs (168 atoms): 546 to 1,213 s each on 16 vCPUs (AMD EPYC, Intel Xeon)."]}